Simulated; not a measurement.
{"formula": "YIrF6", "space_group": "R-3", "property": "point defect", "of": {"defect": "interstitial Y"}, "method": {"name": "r²SCAN supercell at one k-point, searched from several starting structures in PBEsol, corrected for its size, and set against HSE06's band edges", "program": "VASP 6.6.1, with our DFT code for the band edges and the permittivity, and pydefect 0.10.1 for the correction"}, "notes": ["Charges from +3 to +1 were calculated, in a supercell of 48 atoms whose images lie 9.5 Å apart. There, at one mean-value k-point, away from Γ, VASP relaxed four defect structures with PBEsol, and then, with r²SCAN, the best at each charge that the defect held. A relaxation stops, often at its first step in the second functional, once it is predicted to gain under 4 meV more in the first or 8 meV in the second, and that gain is counted. One that runs out of steps may have up to 50 meV left. The size correction (after Kumagai and Oba) uses a static permittivity of 5.2 to 5.7 by axis.", "The band edges are HSE06's, by our DFT code, 4.5 eV apart. Aligned by the mean electrostatic potential, HSE06's valence-band top lies 1.02 eV below r²SCAN's, and its conduction-band bottom 0.69 eV above r²SCAN's, whose gap is 2.79 eV with the supercell's settings. These values leave out spin–orbit coupling, which narrows the ground state's gap by 0.36 eV. Unless it is said below, a deep level stays put while those edges move, so its depth changes by that edge's shift.", "Only its likeliest places were calculated, so a lower one may have been missed.", "The remaining notes are on the crystal's structure and ground state.", "In our tests on compounds of Rh, Ir, Pd, Pt or Au with oxygen or a halogen, the gap in r²SCAN was typically 30 to 50% narrower than HSE06's, which may itself be too wide.", "With spin–orbit coupling a gap in r²SCAN is usually too narrow, so it needn't be nearer the real one than the gap without."], "caution": "Some of these results are doubtful; see the notes after them.", "values": {"stable_charges": null, "transition_levels": null, "formation_energy_with_fermi_level_at_valence_band_top_eV": null, "formation_energy_with_fermi_level_in_mid_gap_eV": null}, "structure": {"cell": {"a": 5.279, "c": 14.838}, "sites": [["Y", "3a", 0, 0, 0], ["Ir", "3b", 0, 0, 0.5], ["F", "18f", 0.0193, 0.3719, 0.2474]], "relaxed_in": "r²SCAN", "starting_structure": "a calculated one from the Alexandria database"}, "ground_state": {"method": "r²SCAN", "program": "our DFT code", "energy_above_hull_meV_per_atom": 73, "magnetic_order": "none"}, "notes_on_the_results": {"notes": ["The defect's levels aren't settled, since at a charge of +1 a run didn't finish or didn't settle, and at a charge of +3 the whole cell rearranged. Started from the same rearrangement, the perfect supercell gains nothing that matters in PBEsol, so the rearrangement is the defect's own, and reaches too far for this cell.", "These further numbers aren't settled. A state at a charge of +3 isn't counted, since the whole cell rearranged. r²SCAN has only that state, and so no level. The formation energy in mid-gap is then 9.93 eV, under the conditions of growth that favour the defect most."], "on_the_method": {"known_error": "This sort of defect wasn't checked systematically, but donors' levels deeper than 0.1 eV were 0.4 eV from measured ones on average, and anion vacancies' 0.6 eV; formation energies were 0.5 eV off for Schottky and Frenkel pairs, nearly all in halides, and a like calculation of neutral oxygen vacancies was 0.8 eV off."}}, "run_times": {"this_property": ["Our DFT code, r²SCAN single point (8 atoms, 98 k-points): 5 s on 4 vCPUs (AMD EPYC).", "Our DFT code, HSE06 single point with band energies (8 atoms, 98 k-points, bands at 3 k-points): 31 s on 16 vCPUs (AMD EPYC).", "Our DFT code, r²SCAN single point with band energies (8 atoms, 196 k-points, bands at 4 k-points): 7 s on 4 vCPUs (AMD EPYC).", "Our DFT code, r²SCAN DFPT Γ-point phonons, permittivity and Born charges with their ground state (8 atoms, 5×5×5 k-mesh, further k-points of its own for the field's response): 17 s on 16 vCPUs (AMD EPYC).", "pydefect, finite-size charge corrections, 3 runs: 2 to 3 s each on 4 vCPUs (AMD EPYC), summing to 8 s.", "Its runs, timed or not, include those on the perfect crystal, and any on an element, but not those behind its hull of competing phases."]}}